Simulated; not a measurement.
{"formula": "C14H14N2O2S", "space_group": "P-1", "property": "relaxed structure and formation energy", "method": {"name": "r²SCAN+rVV10", "program": "dft", "known_error": "On molecular and organic crystals with hydrogen in our tests, none with a Hubbard U, it put 14 formation energies 0.1 eV per atom below their measured enthalpies, and made volumes 5% too small, on average. Its competing phases and elements may have used any of our builds. Put on one zero, their energies agreed within 0.13 meV per atom in nine of ten, but about one magnetic run in fifty ended in another state."}, "notes": ["The hull is built from a list of measured and predicted phases of these elements, in the same method. Most of those were relaxed by a learned potential and then loosely by DFT, which in a few left the potential's cell as it was.", "The formation energy leaves out zero-point energy, which matters with so much hydrogen, and in our tests those of compounds rich in N–H bonds lay 0.06 to 0.19 eV per atom below their measured enthalpies.", "The cohesive energy is relative to free atoms, and not to free molecules.", "An organic compound can lie far above the hull and still keep, since its bonds change only over high barriers.", "The groups are judged by their atoms' distances, and leave out bonds to metals.", "A label such as C1 counts that element's sites, in the structure's order.", "The formation energy is relative to graphite, H₂ molecules, O₂ molecules, N₂ molecules and orthorhombic S₈.", "Our list of phases has no other structure of this formula, so none was compared.", "In a crystal of molecules, the gap in r²SCAN+rVV10 was typically 35 to 45% narrower than by G₀W₀ in our tests."], "values": {"formation_energy_eV_per_atom": -0.102, "energy_above_hull_meV_per_atom": 237, "cohesive_energy_eV_per_atom": 4.92, "band_gap_eV": 2.68, "gap_is_direct": false, "least_direct_gap_eV": 2.71, "density_g_per_cm3": 1.46, "volume_Å3_per_atom": 9.44, "magnetic_order": "none", "covalent_groups_of_non_metals_per_formula_unit": {"C14H14N2O2S": 1}, "dimensions_of_bonding": 0, "is_polar": false, "nearest_neighbours_Å": {"H–N": 1.04, "C–H": 1.08, "C–O": 1.24, "C–N": 1.29, "C–C": 1.37, "C–S": 1.71}, "neighbours": {"C1": "1 O at 1.35 Å and 2 C at 1.40 Å", "C2, C3, C7, C8 and C9": "1 H at 1.08 Å and 2 C at 1.37 to 1.42 Å (C–C–C 113 to 121°)", "C4": "1 O at 1.24 Å, 1 N at 1.35 Å (O–C–N 120°) and 1 C at 1.52 Å", "C5": "2 H at 1.09 Å (110° apart) and 2 C at 1.51 and 1.52 Å (C–C–C 108°)", "C6": "3 H (1 at 1.08 and 2 at 1.09 Å) and 1 O at 1.42 Å", "C10 and C11": "3 C at 1.37 to 1.51 Å", "C12 and C14": "1 H at 1.08 Å, 1 C at 1.37 Å and 1 S at 1.71 Å (C–C–S 111 to 112°)", "C13": "1 H at 1.09 Å, 1 N at 1.29 Å and 1 C at 1.45 Å (N–C–C 122°)", "H1, H2, H3, H5, H6, H7, H8, H9, H10, H11, H12, H13 and H14": "1 C at 1.08 to 1.09 Å", "H4": "1 N at 1.04 Å, facing 1 O at 1.85 Å (N–H···O 177°)", "O1": "1 C at 1.24 Å", "O2": "2 C at 1.35 and 1.42 Å (117° apart)", "N1": "1 H at 1.04 Å, 1 C at 1.35 Å and 1 N at 1.36 Å (C–N–N 122°)", "N2": "1 C at 1.29 Å and 1 N at 1.36 Å (C–N–N 115°)", "S": "2 C at 1.71 Å (92° apart)"}, "lowest_mixture_of_other_formulas": [{"formula": "C", "share_of_atoms": 0.409}, {"formula": "(NH4)2S", "space_group": "Fm-3m", "share_of_atoms": 0.333, "formation_energy_eV_per_atom": -0.377, "structure_is_from": "OQMD"}, {"formula": "H2O", "space_group": "R-3", "share_of_atoms": 0.182, "formation_energy_eV_per_atom": -1.067, "structure_is_from": "the Materials Project"}, {"formula": "CH4", "space_group": "I-43m", "share_of_atoms": 0.076, "formation_energy_eV_per_atom": -0.258, "structure_is_from": "the Materials Project"}], "energy_above_that_mixture_meV_per_atom": 237}, "structure": {"cell": {"a": 6.415, "b": 9.468, "c": 10.622, "alpha": 78.79, "beta": 80.5, "gamma": 85.03}, "sites": [["C", "2i", 0.0016, 0.2581, 0.1602], ["C", "2i", 0.093, 0.1183, 0.1639], ["C", "2i", 0.0872, 0.3551, 0.2195], ["C", "2i", 0.1079, 0.7955, 0.4631], ["C", "2i", 0.2098, 0.6539, 0.4303], ["C", "2i", 0.2762, 0.5723, 0.8959], ["C", "2i", 0.2675, 0.0767, 0.2258], ["C", "2i", 0.2617, 0.3115, 0.2816], ["C", "2i", 0.3356, 0.7122, 0.183], ["C", "2i", 0.3554, 0.1718, 0.2858], ["C", "2i", 0.3776, 0.6891, 0.3132], ["C", "2i", 0.4189, 0.2804, 0.681], ["C", "2i", 0.4623, 0.8793, 0.6506], ["C", "2i", 0.5055, 0.7601, 0.0937], ["H", "2i", 0.0233, 0.0437, 0.1195], ["H", "2i", 0.0177, 0.4638, 0.2172], ["H", "2i", 0.0852, 0.5961, 0.4072], ["H", "2i", 0.1454, 0.9639, 0.5524], ["H", "2i", 0.178, 0.4852, 0.95], ["H", "2i", 0.1843, 0.6972, 0.1564], ["H", "2i", 0.2778, 0.5904, 0.5124], ["H", "2i", 0.3223, 0.5576, 0.7953], ["H", "2i", 0.3378, -0.0318, 0.2283], ["H", "2i", 0.328, 0.3866, 0.3273], ["H", "2i", 0.4168, 0.572, 0.9403], ["H", "2i", 0.3453, 0.2814, 0.5965], ["H", "2i", 0.3983, 0.9891, 0.6572], ["H", "2i", 0.516, 0.788, -0.0106], ["O", "2i", 0.052, 0.1474, 0.5813], ["O", "2i", 0.1689, 0.7094, 0.9018], ["N", "2i", 0.2057, 0.863, 0.5357], ["N", "2i", 0.3781, 0.8004, 0.589], ["S", "2i", 0.2829, 0.2218, 0.8324]], "relaxed_in": "r²SCAN+rVV10", "before_relaxation": {"source": "a measured one from the Crystallography Open Database", "space_group": "P-1", "cell": {"a": 6.518, "b": 9.745, "c": 10.929, "alpha": 78.33, "beta": 83.07, "gamma": 87.01}, "sites": [["C", "2i", 0.0079, 0.2724, 0.1632], ["C", "2i", 0.093, 0.1395, 0.1604], ["C", "2i", 0.0963, 0.3585, 0.2278], ["C", "2i", 0.1056, 0.8042, 0.4589], ["C", "2i", 0.2002, 0.6708, 0.4234], ["C", "2i", 0.2603, 0.5592, 0.8926], ["C", "2i", 0.2646, 0.0943, 0.2206], ["C", "2i", 0.2678, 0.312, 0.2887], ["C", "2i", 0.3123, 0.7275, 0.1841], ["C", "2i", 0.3562, 0.1793, 0.2861], ["C", "2i", 0.3579, 0.7066, 0.31], ["C", "2i", 0.4405, 0.2644, 0.6853], ["C", "2i", 0.4621, 0.8739, 0.6517], ["C", "2i", 0.479, 0.7727, 0.0935], ["H", "2i", 0.0339, 0.081, 0.1177], ["H", "2i", 0.0399, 0.4477, 0.2301], ["H", "2i", 0.0931, 0.6153, 0.4046], ["H", "2i", 0.1601, 0.9457, 0.5493], ["H", "2i", 0.1648, 0.4854, 0.9255], ["H", "2i", 0.1823, 0.7125, 0.1631], ["H", "2i", 0.2659, 0.6159, 0.4931], ["H", "2i", 0.3072, 0.5572, 0.8062], ["H", "2i", 0.321, 0.0053, 0.2176], ["H", "2i", 0.3254, 0.3704, 0.3322], ["H", "2i", 0.3764, 0.5461, 0.9405], ["H", "2i", 0.3808, 0.273, 0.6108], ["H", "2i", 0.406, 0.9616, 0.6602], ["H", "2i", 0.4761, 0.7907, 0.0069], ["O", "2i", 0.0513, 0.1399, 0.5837], ["O", "2i", 0.1602, 0.6908, 0.9007], ["N", "2i", 0.2051, 0.8658, 0.5338], ["N", "2i", 0.3778, 0.8031, 0.5859], ["S", "2i", 0.311, 0.2108, 0.8304]]}}, "measured": ["Measured at an unlisted temperature: a = 6.518 Å, b = 9.745 Å, c = 10.929 Å, α = 78.33°, β = 83.07° and γ = 87.01° (Acta Crystallographica E, 2019; COD 2243000). The relaxed volume is 7.6% smaller. In the measured cell, the relaxed fractional coordinates put every atom but H within 0.21 Å of its measured place, and every H within 0.38 Å. A measured place of H is often rough, above all where it was found with X-rays, which hardly see H and put it too near the atom that it is bonded to."], "notes_on_the_results": {"notes": ["DFT reaches this structure both by itself and after a learned potential has taken the relaxation's first steps. No distortion of lower symmetry was looked for, except any that an order of spins or orbitals brings, so the crystal may be unstable against one.", "Its volume ends 8% smaller than in the measured structure from which it began. The calculation leaves out thermal and zero-point expansion.", "The strongest bonds, judged by their lengths, form separate C₁₄H₁₄O₂N₂S groups, and the shortest contact between those is H–O at 1.85 Å. Between atoms other than H it is O–N at 2.89 Å.", "No moments survive from a start with parallel spins.", "The band gap is indirect, from the zone-boundary point k = (0.5, 0, 0.5) to Γ. The least direct gap lies at Γ. Here k is in the reciprocal axes of the conventional cell."]}, "run_times": {"relaxation_and_ground_state": ["The learned potential PET-MAD, first guess at the structure, which DFT may not use (66 atoms): 53 s on 4 vCPUs (AMD EPYC).", "r²SCAN+rVV10 single point, 2 runs (66 atoms, 18 k-points, spin-polarised): 13 to 18 s each on 16 vCPUs (AMD EPYC).", "r²SCAN+rVV10 relaxation, 4 runs (66 atoms): from 11 s (18 k-points, 2 steps) to 44 s (18 k-points, 15 steps) on 16 vCPUs (AMD EPYC), summing to 1.8 min.", "r²SCAN+rVV10 single point with band energies, 2 runs (66 atoms, 18 k-points): 11 s (bands at 14 k-points) and 29 s (bands at 75 k-points) on 16 vCPUs (AMD EPYC).", "Together these used 52 vCPU-minutes."]}}